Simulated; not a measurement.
{"fragment": "C", "formula": "C", "covered_by": "CO*, 8 in the cell, or 7.1 a nm²", "face": "Mo(110)", "about": "Part of a network of reactions for the thermal atomic layer deposition of Mo on itself. The slab was cut from the crystal at rev-vdW-DF2's lattice (a = 3.149 Å), and is 6.7 Å thick, with its lowest 50% of atoms held. In rev-vdW-DF2's tests of this slab with Cl, CO and an adatom, a finer k-mesh than the energies' moved an energy of adsorption by up to 0.03 eV (1.5%), a wider cell (where the site was the same) by 0.02 eV (0.8%), and more held layers by 0.02 eV (0.9%), where the percentages are of those energies' mean size. ", "method": "Plane-wave PAW DFT in our DFT code. rev-vdW-DF2 made the structures and vibrations, from starts that learned potentials proposed, and r²SCAN+rVV10, optB88-vdW and RPBE are single points on those structures. optB88-vdW is close kin to rev-vdW-DF2, so their agreement shows little. RPBE has no dispersion, so it binds large fragments too weakly, to the slab and to each other. A star marks what is adsorbed. Energies are electronic, with no zero-point energy unless they say so. PET-MAD ran with D3 dispersion. The slab is Mo64, with its lowest 32 atoms held, in a cell of 1.12 nm² by 22.5 Å, with a dipole correction. Its k-mesh is 2×2 shifted for structures and 3×3 for energies, which are extrapolated from a Gaussian smearing of 0.2 eV. Each energy had a search for lower electronic states. rev-vdW-DF2's also tested for a magnet, and the other methods have spin only where it found one. In a bond or a structure the slab's atoms are marked (s) and the layer's (l), and z is from the slab's highest atom under the layer alone. Atoms count as bonded within 1.22 times the sum of their covalent radii plus 0.1 Å, and hollows of different stacking aren't told apart. Wavenumbers are with the slab held still, so by the reduced mass the stretch of a bond to one of its atoms is too low, by up to about half where that atom is much the lighter. The layer is held still too, so the stretch of a heavy atom's bond to one of its light atoms can be several times too low. The layer's copies are spectators, and whatever the equation names is added to them. Every structure has that same count, which stay whole on the slab but are arranged anew, and its energy is taken against the layer alone, as its own search arranged it, which needn't be the lowest way. What is added can squeeze the spectators into the rest of a small cell, which can cost more than on a wide face at this coverage. Only a metal atom that is added, bare or in a complex, may bond to spectators, and not if one of its ligands is their like. Any other bond to one counts as another species, and so as another step. Whether such a layer would form, or last at a process's temperature, isn't tested here.", "the_layer_alone_in_rev-vdW-DF2": {"copies_by_their_bonds": {"C to 3 Mo": 8}}, "known_errors": ["Against 9 binding energies of H, O and small molecules on Ru, Rh and Ir, derived from measurements, the mean absolute error was 0.33 eV (29% of the mean size) in rev-vdW-DF2, 0.49 (43%) in r²SCAN+rVV10, 0.33 (29%) in optB88-vdW and 0.29 (25%) in RPBE. In rev-vdW-DF2, all of them were too strong. RPBE's error is mostly that of NH₃ and two alkanes, which it binds too weakly or not at all. In rev-vdW-DF2, 7 differences between them of over 0.2 eV (0.61 on average) were 25% off, and 100% had the right sign. So rev-vdW-DF2 missed our pass mark (0.2 eV and 25%, with differences under 50% off and 85% right in sign). Trends between faces are barely tested. No measured case had a halogen, a precursor or a large ligand, or was on Mo or a compound.", "That check is of clean faces. Among spectators only two values were checked, water's binding among O on Ru and CO's barrier to burning among O on Rh (with 0.44 of a layer, against the measured 0.5), and the mean absolute error was 0.18 eV (20% of the mean size) in rev-vdW-DF2, 0.33 (37%) in r²SCAN+rVV10, 0.18 (21%) in optB88-vdW and 0.27 (30%) in RPBE. These are too few for a pass.", "A lower arrangement may exist. A fragment that is no step's reactant has seldom had such a start.", "Of 161 random states and tops on covered faces, a search twice as long from another seed found one lower by over 0.1 eV for 29 (18%), by 1.12 eV at most, and only a higher one for 25. It found one for 1 of the 2 that had none.", "In 14 random cases with no spin in the narrower cells, VASP's r²SCAN+rVV10 gave the saddles' heights over their two ends within 0.008 eV of this program's on average (1.0% of their mean size), and 0.04 eV at worst."], "search": "The learned potential PET-MAD relaxed 56 starts, and then 32 changes to the lowest. Another learned potential relaxed the lowest again. DFT relaxed 5 of the proposed structures.", "reaction": "CH4(g) → C* + 2 H2(g)", "its_energy_eV": {"covered": {"rev-vdW-DF2": 1.09, "r²SCAN+rVV10": 1.05, "optB88-vdW": 1.1, "RPBE": 1.71, "range": "0.66 eV, 53% of their mean size (0.05 eV without RPBE)", "signs": "agree"}, "clean": {"rev-vdW-DF2": 0.87, "r²SCAN+rVV10": 0.94, "optB88-vdW": 0.92, "RPBE": 1.28}}, "rise_from_the_clean_face_eV": {"rev-vdW-DF2": 0.22, "r²SCAN+rVV10": 0.11, "optB88-vdW": 0.18, "RPBE": 0.43, "range": "0.32 eV, 136% of their mean size (0.11 eV without RPBE)", "signs": "agree"}, "in_rev-vdW-DF2": {"bonded": "C to 5 Mo", "bonded_on_the_clean_face": "C to 5 Mo", "bonds_to_the_slab_Å": {"C1–Mo(s)": [1.99, 1.99, 2.14, 2.14, 2.46]}, "bader_charge_e": -1.35, "work_function_eV": {"the_layer_alone": 6.35, "with_it": 6.14}, "wavenumbers_cm-1": "271 546 812", "to_the_nearest_spectators_Å": ["C1–C(l) 3.53", "C1–C(l) 3.53", "C1–C(l) 3.92"], "structure_Å": "C1 0.00 0.00 0.15; Mo(s) 0.00 0.00 -2.31; Mo(s) -1.70 1.26 -0.17; Mo(s) -1.14 -1.61 -0.05; Mo(s) 1.14 1.61 -0.05; Mo(s) 1.70 -1.26 -0.17; C(l) 2.11 2.51 1.45; C(l) -2.11 -2.51 1.45; C(l) -1.89 3.09 1.66"}, "run_times": ["a search for a fragment's layers with the learned potential PET-MAD (104 atoms): 2,762 s on 16 vCPUs (AMD EPYC).", "anneals by molecular dynamics, and relaxations with a learned potential, and not DFT (80 atoms): 121 s on one shared H100.", "relaxations with a learned potential, and not DFT, 2 runs (80 to 81 atoms): 1 to 2 s each on one shared H100.", "rev-vdW-DF2 relaxation of a slab in our DFT code, 10 runs (80 to 81 atoms): 62 to 392 s each on 16 vCPUs (AMD EPYC, Intel Xeon).", "rev-vdW-DF2 single point on a slab in our DFT code, with a search for lower electronic states, 3 runs (80 to 81 atoms): 67 to 481 s each on 16 vCPUs (AMD EPYC, Intel Xeon).", "a search for a fragment's poses with the learned potential PET-MAD (65 atoms): 50 s on 16 vCPUs (AMD EPYC).", "a search for a fragment's poses among spectators with the learned potential PET-MAD (81 atoms): 233 s on 16 vCPUs (AMD EPYC).", "r²SCAN+rVV10 single point on a slab in our DFT code, with a search for lower electronic states, 2 runs (80 to 81 atoms): 118 to 135 s each on 16 vCPUs (AMD EPYC).", "optB88-vdW single point on a slab in our DFT code, with a search for lower electronic states, 2 runs (80 to 81 atoms): 43 to 58 s each on 16 vCPUs (AMD EPYC).", "RPBE single point on a slab in our DFT code, with a search for lower electronic states, 2 runs (80 to 81 atoms): 37 to 125 s each on 16 vCPUs (AMD EPYC, Intel Xeon).", "rev-vdW-DF2 force constants of an adsorbate by finite differences in our DFT code (81 atoms): 135 s on 16 vCPUs (Intel Xeon)."]}